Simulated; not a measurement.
{"formula": "BaGa12Ge4", "space_group": "Im-3", "property": "plasma frequency and Fermi velocity", "method": {"name": "r²SCAN", "program": "The DFT code and BoltzTraP2 26.3.1", "known_error": "In our tests on 28 metals, its plasma frequencies missed the measured ones by 13% in the median and were mostly too high, most of all in the magnets Fe and FeSn, at 1.7 and 2.6 times the measured."}, "notes": ["BoltzTraP2 interpolated the bands from 647 irreducible k-points. The sums over the Fermi surface are at 300 K, without spin–orbit coupling. The plasma frequency is Drude's, unscreened. All electrons are taken to have one mean free path λ, which isn't calculated. Correlations that make electrons heavier are left out."], "structure": {"cell": {"a": 8.945}, "sites": [["Ba", "2a", 0, 0, 0], ["Ga", "24g", 0, 0.1463, 0.3598], ["Ge", "8c", 0.25, 0.25, 0.25]], "relaxed_in": "r²SCAN", "starting_structure": "a calculated one from the Alexandria database"}, "values": {"plasma_frequency_eV": 3.34, "rms_fermi_velocity_1e5_m_per_s": 5.3, "resistivity_times_mean_free_path_1e-16_ohm_m2": 24.5}, "ground_state": {"method": "r²SCAN", "program": "dft", "energy_above_hull_meV_per_atom": 114, "magnetic_order": "none"}, "notes_on_the_results": {"notes": ["On their own k-mesh, these sums have 0.32 states per eV and atom at the Fermi level."]}, "run_times": {"this_property": ["r²SCAN single point with band energies (17 atoms, 5×5×5 k-mesh, bands at 18 k-points): 28 s on 4 vCPUs (Intel Xeon).", "r²SCAN single point with band energies, 8 runs (17 atoms, 5×5×5 k-mesh): from 10 s (bands at 98 k-points) to 74 s (bands at 647 k-points) on 16 vCPUs, summing to 4.8 min.", "BoltzTraP2, band interpolation and Boltzmann transport, 5 runs (17 atoms): from 5 s (10 bands, 98 irreducible k-points) to 14 s (10 bands, 647 irreducible k-points) on 4 vCPUs (AMD EPYC), summing to 39 s.", "Together these used 80 vCPU-minutes."]}}